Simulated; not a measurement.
{"title": "A matched pair for the selective deposition of Ru: Ru(EtCp)₂, with SiMe₂Cl₂ as the inhibitor, on TiN(100) and on Si₃N₄", "precursor": "Ru(EtCp)₂ [bis(ethylcyclopentadienyl)ruthenium]", "inhibitor": "SiMe₂Cl₂ [dichlorodimethylsilane]", "series": ["Selective deposition: Ru(EtCp)₂ [bis(ethylcyclopentadienyl)ruthenium], after each inhibitor, on two surfaces. The first is bare TiN(100), and the second is amorphous Si₃N₄ with 4.3 NH₂ and 4.3 NH per nm²"], "method": "Plane-wave PAW DFT, on periodic slabs. Learned potentials quenched any glass and proposed the poses and paths, and r²SCAN+rVV10 refined the lowest, so it gives the structures, bond lengths and charges. The other functionals' energies are single points on those structures, with hybrids only where the slab has a gap. A lower pose or path may exist, and only a few sorts of first reaction were searched. On a layer those were up to three sorts at what is left of the surface, and one attack on the inhibitor.", "known_errors": "Such calculations failed our test of whether they predict a measured selectivity. A kinetic rule, which we fixed beforehand, turned their energies into a call of growth on one surface, on the other, or with no selectivity. It was right for 22 of 50 published cases (44%), where always saying “no selectivity” is right for 25. Of the 25 selective cases it got 6 and had 3 backwards, and it called 9 of the other 25 selective. Where all the functionals agreed it was right for 19 of 38. On 24 further cases it got 11, as does that same guess. This tests the slabs, the energies and that rule together, and says nothing of any one energy's accuracy. The simpler comparisons of rates that are given here weren't tested themselves, and neither they nor the methods' agreement should be read as a forecast of whether or where a film grows. Each surface is one small, ideal patch, which is taken to stay as it is. A rate is that of the most reactive site that was found, however scarce, so a face with few such sites can seem as reactive as one with many. Steps, grain boundaries, dirt, later reactions, the precursor's decomposition in the gas and the growth of nuclei are left out, so a ratio of first steps' rates isn't a film's selectivity. This method's transition states missed our check against measurements: r²SCAN+rVV10 put 18 of 19, mostly of small molecules on silicon and metals, lower against the gas than experiments do, and was off by 0.38 eV on average (76% of their mean size, or 3.7 decades in a rate at 250 °C), and rev-vdW-DF2 by 0.30 eV (59%). A second check judged r²SCAN+rVV10's mean errors by pass marks that we fixed beforehand. Its measurements are mostly of small molecules, and its desorptions mostly of weakly bound ones, near 200 K. The 55 free-energy barriers to desorption from metals were 22% off, mostly too high, which passes, but is no better than guessing one value for all (rev-vdW-DF2 was 30% off, mostly too low, and misses). Without Au and Ag r²SCAN+rVV10's error is 32%, which would miss. The 31 on bare oxides and graphite were 18% off, which passes (rev-vdW-DF2 was 29% off, and misses). The 20 prefactors of desorption were 1.5 decades off, mostly too high, which only just passes, but is no better than guessing one value for all. The 16 free-energy barriers to a first reaction on metals were 26% off, mostly too low, which misses (rev-vdW-DF2 was 26% off, mostly too low, and misses). The 14 free-energy barriers to a layer's decomposition on metals were 51% off, mostly too high, which misses, and is no better than guessing one value for all (rev-vdW-DF2 was 50% off, and misses). The worst was four times too high, in a perfect layer that left its fragments no free site, and 3 more layers gave no value. The 10 chances that a precursor reacts at a collision were 4.2 decades off, too high in 8, which misses, and is no better than guessing one value for all (rev-vdW-DF2 was 4.0 decades off, too high in 8, and misses). About half of those references are our estimates from the dose that saturates a face, whereas the calculation is for its best site. The 12 chances that H₂ or CH₄ reacts at a collision with a metal were 1.6 decades off, too high in 12, which passes (rev-vdW-DF2 was 1.0 decades off, too high in 10, and passes). The 43 full layers' densities were 27% off, which misses. On metals the outcome was right for 42 of 43 molecules that react on heating, and 18 of 27 that leave whole, which misses. Another 5 of its slowest cases hadn't ended. No rate was checked for a precursor of Mo, Ru or Hf, on a native oxide, or for any precursor on a layer. The Si₃N₄ slab isn't in its lowest form. The values here count from the slab as it was prepared, unless they say otherwise.", "definitions": "Energies are electronic ones, in eV, with no zero-point term. A binding energy, a top and a reaction energy count from the surface and the molecule apart, and are negative where they lie lower. A reaction's top is its highest saddle, or what stands in for one, and its products may lie higher still. Its barrier is that top above the whole molecule's bound state, as it's given. No barrier was searched between that state and the gas or a path's start, so the desorption barrier is taken as the binding's size. A reaction's values are those of the site where its path was followed, and its product may lie lower at another. A table of the fastest reaction's rates takes each method's own fastest at each temperature. Where an earlier saddle is given, though, it does lie between the gas and the bound state, and the top is the highest after it. But on a layer each reaction's way in from the gas was followed too, and gives the top where it's the harder step. A layer's loss counts from the intact layer, with any co-reactant apart. It's that of one of the better-held molecules, so a weaker one may go sooner, and the last ones later. A method that has no value for it is given r²SCAN+rVV10's in the fates. Those and the uptakes are a freshly dosed layer's, before any co-reactant. A star marks what is bound to the surface, and ·H a molecule or ligand that has taken up a hydrogen.", "rates": {"about": "Rates are by transition-state theory, from each named method's energies on r²SCAN+rVV10's structures, with a value for each temperature. The spread is the range of the methods' logarithms. rev-vdW-DF2 and optB88-vdW are close kin, so their agreement shows little. Gases are ideal, with their translation, rigid rotation, symmetry number and spin. Calculated vibrations are r²SCAN+rVV10's harmonic ones, of the whole molecule and of the surface's light atoms that it engages. A small imaginary one counts as real, and any under 50 cm⁻¹ is raised to that. Estimated vibrations come from a rule of ours, which turns a gas's rigid motions into soft vibrations and is fitted to calculated ones, so their prefactors are only typical ones. On 919 calculated states, most of them outside that fit, it misses the free energy's thermal part by 12% on average (about 13-fold in a rate at 280 °C), and by far more with bulky ligands, so it's shifted to match a like calculated state where there is one. For a bulky precursor that is bonded or reacting on an insulator's layer, that shift instead comes from fits of ours to how tightly its structure is held, made on about 4,000 calculated states. With each face left out in turn, they miss those states' thermal part by 5% on average (about threefold in a rate at 250 °C). They're less sure in the most crowded states, and at a top that is no saddle. On a conductor's layer the same fits are used, and are less sure, since they were made on insulators. They're corrected there by half of their mean miss on the clean face, for that precursor or else for others. Every site is taken to cover 0.2 nm², to match the calculated one, to ignore its neighbours and to trap each molecule that strikes it while it's empty. Desorption follows from that by detailed balance. Where an earlier saddle lies between the gas and the bound molecule, desorption has to cross that too. “At once” marks a constant over kT/h, about 10¹³ s⁻¹, where this theory fails and no spread is given. A reaction's rate is how fast an unreacted site is converted for good, if that were its only reaction. A product can fall back until its by-product leaves, or until a further step uses it up, which is assumed to take a second. Only the time that a site spends unreacted is counted, so a rate can exceed that step's. A layer's group that leaves as a molecule counts as lost only once it's in the gas. An H atom that splits off an arriving molecule on a metal is assumed not to return. The rate includes the wait for a molecule, so it can't exceed the collisions, and methods that all reach that limit may still differ on the barrier. Tunnelling, other conformers and a weakly bound molecule's free gliding are left out, so the spread isn't the whole error. These are single steps on an ideal face, and not rates of growth.", "celsius": [150, 250, 350], "pressures_Pa": {"precursor": 10, "inhibitor": 100}}, "surfaces": {"TiN(100)": {"is": "bare TiN(100)", "work_function_eV": {"r²SCAN+rVV10": 2.79}}, "Si₃N₄": {"is": "amorphous Si₃N₄ with 4.3 NH₂ and 4.3 NH per nm²", "note": "This is one patch of 1.2 nm² of one glass, whose sites differ from each other and from other patches'. Its top has tetrahedra that share an edge, which may be unusually reactive.", "slab's_band_edges_from_the_vacuum_eV": {"r²SCAN+rVV10": {"highest_filled": -4.53, "lowest_empty": -0.76}, "HSE06-D3(BJ)": {"highest_filled": -5.15, "lowest_empty": -0.75}}}}, "precursor_on_the_clean_surfaces": {"TiN(100)": {"cell": "1.16 nm², 104 atoms before the gas, 3×3 k-points and 510 eV", "doubts": ["Some of these results are doubtful; see the notes after them."], "whole_molecule": {"held_by": "no bond or hydrogen bond, going by distances", "shortest_distances_Å": {"its C to the face's Ti": 2.78}, "bader_charge_of_the_bound_molecule_e": -0.08, "binding_energy_eV": {"r²SCAN+rVV10": -1.09, "rev-vdW-DF2": -0.86, "optB88-vdW": -1.1, "spread": "0.24 eV (22%)"}, "vibrations": "calculated", "desorption": {"log10_prefactor_per_second_at_250_C": 17.9, "log10_rate_constant_per_second": {"r²SCAN+rVV10": [5.9, 8.2, 9.8], "rev-vdW-DF2": [8.6, 10.4, 11.6], "optB88-vdW": [5.8, 8.2, 9.7], "spread": [2.8, 2.2, 1.9]}}}, "fastest_reaction_by_r²SCAN+rVV10_at_250_C": {"equation": "Ru(EtCp)₂ → C₁₄H₁₇Ru* + H*, by C–H scission, on the face's metal atoms", "doubts": ["Some of these results are doubtful; see the notes after them."], "sort": "scission of one of its C–H bonds on the face's metal atoms", "lengths_at_its_top_Å": {"C–H, parting": 2.07}, "bader_charge_of_the_gas's_atoms_at_its_end_e": -1.14, "reaction_energy_eV": {"r²SCAN+rVV10": -0.68, "rev-vdW-DF2": -0.2, "optB88-vdW": -0.58, "spread": "0.48 eV (71%)"}, "vibrations": "calculated", "log10_prefactor_per_second_at_250_C": 13.2, "notes_on_the_results": {"doubts": ["By r²SCAN+rVV10 at 250 °C its H could return within a second, so its rate holds only if that H is carried off.", "On its path the molecule comes near its periodic image, so the values include that contact.", "Its reaction energy is that of a lower form of the product, to which no way was calculated."]}}, "other_reactions": [{"equation": "Ru(EtCp)₂ → C₁₄H₁₇Ru* + H*, by C–H scission, with the H going to the face's N", "doubts": ["Some of these results are doubtful; see the notes after them."], "r²SCAN+rVV10": {"reaction_energy_eV": -0.38}, "notes_on_the_results": {"doubts": ["At 250 °C its product mostly falls back.", "On its path the molecule comes near its periodic image, so the values include that contact."]}}, {"equation": "Ru(EtCp)₂ → Ru(EtCp)* + EtCp*", "r²SCAN+rVV10": {"reaction_energy_eV": -1.98}}], "notes_on_the_results": {"doubts": ["The program warned of the electronic state or energy of the bound molecule (density in vacuum)."]}}, "Si₃N₄": {"cell": "1.16 nm², 105 atoms before the gas, 1×1 k-points and 510 eV", "doubts": ["Some of these results are doubtful; see the notes after them."], "whole_molecule": {"held_by": "no bond or hydrogen bond, going by distances", "shortest_distances_Å": {"its H to the face's Si": 2.65}, "bader_charge_of_the_bound_molecule_e": -0.01, "binding_energy_eV": {"r²SCAN+rVV10": -0.91, "rev-vdW-DF2": -0.8, "optB88-vdW": -1.08, "HSE06-D3(BJ)": -1.05, "ωB97M-V": -1.04, "spread": "0.28 eV (31%)"}, "vibrations": "calculated", "desorption": {"log10_prefactor_per_second_at_250_C": 17.6, "log10_rate_constant_per_second": {"r²SCAN+rVV10": [8.0, 9.8, 11.0], "rev-vdW-DF2": [9.3, 10.9, 12.0], "optB88-vdW": [6.0, 8.2, 9.7], "HSE06-D3(BJ)": [6.3, 8.5, 9.9], "ωB97M-V": [6.5, 8.6, 10.0], "spread": [3.3, 2.7, 2.3]}}}, "fastest_reaction_by_r²SCAN+rVV10_at_250_C": {"equation": "N–H* + Ru(EtCp)₂ → N–Ru(EtCp)* + EtCpH", "doubts": ["Some of these results are doubtful; see the notes after them."], "sort": "exchange of its EtCp with the face's N–H", "lengths_at_its_top_Å": {"N–H, parting": 1.43, "H–C, forming": 1.29, "Ru–N, forming": 2.11}, "reaction_energy_with_the_by_product_in_the_gas_eV": {"r²SCAN+rVV10": 1.74, "rev-vdW-DF2": 1.67, "optB88-vdW": 1.47, "HSE06-D3(BJ)": 1.69, "ωB97M-V": 1.82, "spread": "0.35 eV (20%)"}, "desorption_barrier_of_the_by_product_eV": {"r²SCAN+rVV10": 0.66, "rev-vdW-DF2": 0.56, "optB88-vdW": 0.74, "HSE06-D3(BJ)": 0.54, "ωB97M-V": 0.48, "spread": "0.26 eV (39%)"}, "vibrations": "calculated", "log10_prefactor_per_second_at_250_C": 12.3, "notes_on_the_results": {"doubts": ["A stretch of its way has no located saddle, and a higher one may lie there.", "A path with a saddle 0.18 eV lower was passed over, for its poorer product or its other stages."]}}, "notes_on_the_results": {"doubts": ["The bound molecule comes within 2.7 Å of its periodic image, so its energy includes that contact."]}}}, "inhibitor_on_the_clean_surfaces": {"TiN(100)": {"cell": "1.16 nm², 104 atoms before the gas, 3×3 k-points and 510 eV", "whole_molecule": {"held_by": "1 bond between its Si and the face's N and 2 bonds between its Cl and the face's Ti", "shortest_distances_Å": {"its Si to the face's N": 1.75, "its Cl to the face's Ti": 2.51}, "its_most_stretched_bond": "Si–Cl, by 18%", "bader_charge_of_the_bound_molecule_e": -0.01, "binding_energy_eV": {"r²SCAN+rVV10": -1.6, "rev-vdW-DF2": -1.3, "optB88-vdW": -1.43, "spread": "0.30 eV (19%)"}, "vibrations": "calculated", "desorption": {"log10_prefactor_per_second_at_250_C": 17.9, "log10_rate_constant_per_second": {"r²SCAN+rVV10": [0.0, 3.4, 5.7], "rev-vdW-DF2": [3.5, 6.3, 8.1], "optB88-vdW": [2.0, 5.0, 7.1], "spread": [3.5, 2.9, 2.4]}}}, "fastest_reaction_by_r²SCAN+rVV10_at_250_C": {"equation": "SiMe₂Cl₂ → SiMe₂Cl* + Cl*", "doubts": ["Some of these results are doubtful; see the notes after them."], "sort": "scission of its Si–Cl bond", "lengths_at_its_top_Å": {"Si–Cl, parting": 3.48}, "bader_charge_of_the_gas's_atoms_at_its_end_e": 0.01, "reaction_energy_eV": {"r²SCAN+rVV10": -1.73, "rev-vdW-DF2": -1.41, "optB88-vdW": -1.58, "spread": "0.32 eV (18%)"}, "vibrations": "calculated", "log10_prefactor_per_second_at_250_C": 12.8, "notes_on_the_results": {"doubts": ["By r²SCAN+rVV10 at 250 °C its product mostly falls back, so its rate rests on the assumed further step, and would be higher if that is quicker.", "Another proposed path, which might be lower, came to nothing in DFT."]}}}, "Si₃N₄": {"cell": "1.16 nm², 105 atoms before the gas, 1×1 k-points and 510 eV", "whole_molecule": {"held_by": "1 bond between its Si and the face's N and 4 hydrogen bonds between its Cl and the face's H", "shortest_distances_Å": {"its Si to the face's N": 1.84, "its Cl to the face's H": 2.4}, "its_most_stretched_bond": "Si–Cl, by 15%", "bader_charge_of_the_bound_molecule_e": -0.04, "binding_energy_eV": {"r²SCAN+rVV10": -0.58, "rev-vdW-DF2": -0.52, "optB88-vdW": -0.68, "HSE06-D3(BJ)": -0.78, "ωB97M-V": -0.69, "spread": "0.26 eV (45%)"}, "vibrations": "calculated", "desorption": {"log10_prefactor_per_second_at_250_C": 12.4, "log10_rate_constant_per_second": {"r²SCAN+rVV10": [5.2, 6.6, 7.5], "rev-vdW-DF2": [5.5, 6.8, 7.7], "optB88-vdW": [5.6, 6.9, 7.8], "HSE06-D3(BJ)": [4.6, 6.1, 7.1], "ωB97M-V": [4.8, 6.3, 7.2], "spread": [1.0, 0.8, 0.7]}}}, "fastest_reaction_by_r²SCAN+rVV10_at_250_C": {"equation": "N–H* + SiMe₂Cl₂ → N–SiMe₂Cl* + HCl", "sort": "exchange of its Cl with the face's N–H", "lengths_at_its_top_Å": {"N–H, parting": 1.44, "Si–Cl, parting": 3.31, "Si–N, forming": 1.74}, "earlier_saddle_on_the_way_to_the_bound_molecule_eV": {"r²SCAN+rVV10": 0.03, "rev-vdW-DF2": 0.06, "optB88-vdW": -0.1, "HSE06-D3(BJ)": -0.12, "ωB97M-V": -0.05, "spread": "0.18 eV"}, "reaction_energy_with_the_by_product_in_the_gas_eV": {"r²SCAN+rVV10": -0.2, "rev-vdW-DF2": -0.2, "optB88-vdW": -0.33, "HSE06-D3(BJ)": -0.39, "ωB97M-V": -0.32, "spread": "0.19 eV (95%)"}, "desorption_barrier_of_the_by_product_eV": {"r²SCAN+rVV10": 1.05, "rev-vdW-DF2": 0.95, "optB88-vdW": 1.01, "HSE06-D3(BJ)": 1.12, "ωB97M-V": 1.0, "spread": "0.17 eV (16%)"}, "vibrations": "calculated and estimated", "log10_prefactor_per_second_at_250_C": 13.5, "notes_on_the_results": {"doubts": ["Bonds other than its own changed too, and the energies include that.", "The bound molecule, or a like form of it, lies on its path, past a saddle at +0.03 eV in r²SCAN+rVV10. That saddle counts in the rate from the gas and in desorption, though another way in might be lower. The top that is given is the highest after it, and its vibrations are estimated.", "At its path's end the HCl has given its proton to another atom, so its desorption energy includes its forming again."]}}, "other_reactions": [{"equation": "SiMe₂Cl₂ → SiC₂H₆Cl* + Cl*", "r²SCAN+rVV10": {"reaction_energy_eV": -0.83}, "notes_on_the_results": {"doubts": ["At 250 °C its product mostly falls back."]}}]}}, "inhibitor_layers": {"TiN(100)": {"form": "a layer of SiC₂H₆Cl and Cl from SiMe₂Cl₂, held by Si–N and Cl–Ti bonds (SiMe₂Cl₂ → SiC₂H₆Cl* + Cl*)", "doubts": ["Some of these results are doubtful; see the notes after them."], "molecules_in_the_cell": 3, "molecules_per_nm2": 1.7, "height_Å": 4.1, "bonds_to_the_face_of_its_largest_fragment": {"Si–N": {"for_each_molecule": 1.0, "mean_Å": 1.73}, "Cl–Ti": {"for_each_molecule": 1.0, "mean_Å": 2.67}}, "share_of_the_face_hidden_from_above": 0.71, "widest_opening_from_above_Å": 3.4, "widest_opening_with_one_missing_Å": 6.1, "energy_of_adding_the_first_eV": {"r²SCAN+rVV10": -1.71, "rev-vdW-DF2": -1.39, "optB88-vdW": -1.56, "spread": "0.32 eV (19%)"}, "loss_by_heat": {"equation": "C₂H₆ClSi* → CH₃* + CH₃ClSi*", "doubts": ["Only the scission of one of each molecule's Si–C bonds was searched. Its other bonds may part far sooner.", "Some of these results are doubtful; see the notes after them."], "reaction_energy_eV": {"r²SCAN+rVV10": 1.3, "rev-vdW-DF2": 1.36, "optB88-vdW": 1.33, "spread": "0.06 eV (5%)"}, "vibrations": "calculated and estimated", "log10_rate_of_crossing_its_top_per_molecule_per_second": {"r²SCAN+rVV10": [-7.0, -3.1, -0.5], "rev-vdW-DF2": [-7.2, -3.3, -0.6], "optB88-vdW": [-7.5, -3.5, -0.8], "spread": [0.5, 0.4, 0.3]}, "notes_on_the_results": {"doubts": ["By r²SCAN+rVV10 at 250 °C its product mostly falls back, so its rate of crossing is an upper limit on its decomposing by this path.", "In C₂H₆ClSi* → CH₃* + CH₃ClSi* nothing was followed to the gas. Its products lie where the path ended, which may be far above their lowest places. So the molecule may decompose nearly as fast as it crosses that top."]}}, "notes_on_the_results": {"doubts": ["The program warned of the cell with 1 molecule (density in vacuum).", "The program warned of the cell with 2 molecules (density in vacuum).", "The program warned of the cell with 3 molecules (density in vacuum).", "The program warned of the cell with 4 molecules (density in vacuum).", "The program warned of the layer with a hole (density in vacuum)."]}}, "Si₃N₄": {"form": "a layer of SiC₂H₆Cl from SiMe₂Cl₂, held by Si–N bonds, in place of some of the face's H (SiMe₂Cl₂ + H* → SiC₂H₆Cl* + HCl)", "molecules_in_the_cell": 3, "molecules_per_nm2": 2.6, "height_Å": 3.3, "bonds_to_the_face": {"Si–N": {"for_each_molecule": 1.0, "mean_Å": 1.71}}, "share_of_the_face_hidden_from_above": 0.76, "widest_opening_from_above_Å": 4.3, "widest_opening_with_one_missing_Å": 4.8, "face's_protons_left_in_the_cell": {"N–H": 12}, "energy_of_adding_the_first_eV": {"r²SCAN+rVV10": -0.2, "rev-vdW-DF2": -0.19, "optB88-vdW": -0.33, "HSE06-D3(BJ)": -0.38, "ωB97M-V": -0.32, "spread": "0.19 eV (95%)"}, "loss_by_heat": {"equation": "C₂H₇ClNSi* + H* → C₂H₈ClNSi", "doubts": ["Some of these results are doubtful; see the notes after them."], "reaction_energy_with_the_by_product_in_the_gas_eV": {"r²SCAN+rVV10": 3.49, "rev-vdW-DF2": 3.16, "optB88-vdW": 3.45, "HSE06-D3(BJ)": 3.7, "ωB97M-V": 3.75, "spread": "0.59 eV (17%)"}, "vibrations": "calculated", "log10_rate_per_molecule_per_second": {"r²SCAN+rVV10": [-21.2, -13.5, -8.3], "rev-vdW-DF2": [-17.4, -10.4, -5.7], "optB88-vdW": [-20.8, -13.1, -8.0], "HSE06-D3(BJ)": [-23.8, -15.6, -10.1], "ωB97M-V": [-24.4, -16.1, -10.4], "spread": [7.0, 5.7, 4.7]}, "notes_on_the_results": {"doubts": ["The layer is crowded, in that its weakest molecule gains 0.4 eV less than a lone one in r²SCAN+rVV10. Any one molecule's loss can relieve that, so a fast loss may only thin the layer."]}}}}, "precursor_on_a_full_layer": {"TiN(100)": {"note": "These take the layer as given, though r²SCAN+rVV10 doesn't show it to stay at 250 or 350 °C.", "cell": "1.78 nm², with 193 atoms in the slab and its layer, 2×2 k-points and a cutoff of 510 eV", "not_searched": ["The clean face's reaction Ru(EtCp)₂ → Ru(EtCp)* + EtCp* wasn't searched here.", "The clean face's reaction Ru(EtCp)₂ → C₁₄H₁₇Ru* + H*, by C–H scission, with the H going to the face's N wasn't searched here.", "The products of scission of one of its C–H bonds on the face's metal atoms didn't keep their bonds as DFT relaxed them."], "whole_molecule": {"held_by": "no bond or hydrogen bond, going by distances", "shortest_distances_Å": {"its C to the face's Ti": 3.43}, "height_of_its_Ru_above_the_undisturbed_layer's_highest_heavy_atom_Å": 2.2, "bader_charge_of_the_bound_molecule_e": -0.02, "binding_energy_eV": {"r²SCAN+rVV10": -1.02, "rev-vdW-DF2": -0.83, "optB88-vdW": -1.16, "spread": "0.33 eV (32%)"}, "vibrations": "estimated", "desorption": {"log10_prefactor_per_second_at_250_C": 18.2, "log10_rate_constant_per_second": {"r²SCAN+rVV10": [7.5, 9.6, 10.9], "rev-vdW-DF2": [9.7, 11.4, 12.5], "optB88-vdW": [5.7, 8.1, 9.8], "spread": [4.0, 3.3, 2.7]}}}, "fastest_reaction_by_r²SCAN+rVV10_at_250_C": {"equation": "[Cl]* + Ru(EtCp)₂ → EtCp* + [Cl]Ru(EtCp), where the inhibitor's group is in square brackets", "doubts": ["Some of these results are doubtful; see the notes after them."], "sort": "an attack at the Cl that anchors the inhibitor, with a ligand going to the face's Ti", "reaction_energy_with_the_by_product_in_the_gas_eV": {"r²SCAN+rVV10": 2.41, "rev-vdW-DF2": 2.36, "optB88-vdW": 2.18, "spread": "0.23 eV (10%)"}, "vibrations": "estimated", "notes_on_the_results": {"doubts": ["Its energy rises all the way to its products, with no transition state.", "The surface without what leaves was built afresh from the undisturbed layer, which gave a lower form than the search's own. No path to that form was searched.", "In that form its ligand is on a like atom near the one that its path reached.", "In the learned potential its products didn't keep the equation's bonds while they lay together on the surface, so only their energy apart is given."]}}}, "Si₃N₄": {"cell": "1.16 nm², with 132 atoms in the slab and its layer, 1×1 k-points and a cutoff of 510 eV", "whole_molecule": {"held_by": "no bond or hydrogen bond, going by distances", "shortest_distances_Å": {"its C to an inhibitor's H": 2.57}, "height_of_its_Ru_above_the_undisturbed_layer's_highest_heavy_atom_Å": 2.4, "bader_charge_of_the_bound_molecule_e": 0.0, "binding_energy_eV": {"r²SCAN+rVV10": -0.82, "rev-vdW-DF2": -0.76, "optB88-vdW": -1.1, "HSE06-D3(BJ)": -0.89, "ωB97M-V": -0.95, "spread": "0.34 eV (41%)"}, "vibrations": "estimated", "desorption": {"log10_prefactor_per_second_at_250_C": 18.2, "log10_rate_constant_per_second": {"r²SCAN+rVV10": [9.8, 11.5, 12.5], "rev-vdW-DF2": [10.6, 12.1, 13.0], "optB88-vdW": [6.5, 8.8, 10.3], "HSE06-D3(BJ)": [9.0, 10.8, 12.0], "ωB97M-V": [8.2, 10.1, 11.4], "spread": [4.1, 3.3, 2.7]}}}, "fastest_reaction_by_r²SCAN+rVV10_at_250_C": {"equation": "N–H* + Ru(EtCp)₂ → N–Ru(EtCp)* + EtCpH", "doubts": ["Its way in between the inhibitors wasn't followed all the way from the gas, and may have a higher point.", "Some of these results are doubtful; see the notes after them."], "sort": "exchange of its EtCp with the face's N–H", "lengths_at_its_top_Å": {"N–H, parting": 1.55, "H–C, forming": 1.28, "Ru–N, forming": 2.32}, "reaction_energy_with_the_by_product_in_the_gas_eV": {"r²SCAN+rVV10": 2.09, "rev-vdW-DF2": 2.11, "optB88-vdW": 1.86, "HSE06-D3(BJ)": 2.05, "ωB97M-V": 2.11, "spread": "0.25 eV (12%)"}, "desorption_barrier_of_the_by_product_eV": "The products lie under 0.1 eV higher apart than where the path ended, which may be a strained state.", "vibrations": "estimated", "log10_prefactor_per_second_at_250_C": 13.8, "notes_on_the_results": {"doubts": ["Its saddle wasn't followed down to the reactants and the products."]}}}}, "precursor_on_a_layer_with_one_molecule_missing": {"TiN(100)": {"note": "These take the layer as given, though r²SCAN+rVV10 doesn't show it to stay at 250 or 350 °C.", "cell": "1.78 nm², with 182 atoms in the slab and its layer, 2×2 k-points and a cutoff of 510 eV", "not_searched": ["The clean face's reaction Ru(EtCp)₂ → Ru(EtCp)* + EtCp* wasn't searched here."], "whole_molecule": {"held_by": "no bond or hydrogen bond, going by distances", "shortest_distances_Å": {"its C to the face's Ti": 2.89}, "height_of_its_Ru_above_the_undisturbed_layer's_highest_heavy_atom_Å": 1.6, "bader_charge_of_the_bound_molecule_e": -0.02, "binding_energy_eV": {"r²SCAN+rVV10": -1.4, "rev-vdW-DF2": -1.2, "optB88-vdW": -1.5, "spread": "0.30 eV (21%)"}, "vibrations": "estimated", "desorption": {"log10_prefactor_per_second_at_250_C": 18.2, "log10_rate_constant_per_second": {"r²SCAN+rVV10": [2.9, 5.9, 7.8], "rev-vdW-DF2": [5.3, 7.8, 9.4], "optB88-vdW": [1.7, 4.8, 7.0], "spread": [3.6, 3.0, 2.4]}}}, "other_reactions": [{"equation": "[Cl]* + Ru(EtCp)₂ → EtCp* + [Cl]Ru(EtCp), where the inhibitor's group is in square brackets", "r²SCAN+rVV10": {"reaction_energy_with_the_by_product_in_the_gas_eV": 2.7}, "notes_on_the_results": {"doubts": ["In the learned potential its products didn't keep the equation's bonds while they lay together on the surface, so only their energy apart is given."]}}]}, "Si₃N₄": {"cell": "1.16 nm², with 123 atoms in the slab and its layer, 1×1 k-points and a cutoff of 510 eV", "whole_molecule": {"held_by": "no bond or hydrogen bond, going by distances", "shortest_distances_Å": {"its C to the face's H": 2.31}, "height_of_its_Ru_above_the_undisturbed_layer's_highest_heavy_atom_Å": 1.3, "bader_charge_of_the_bound_molecule_e": 0.0, "binding_energy_eV": {"r²SCAN+rVV10": -0.93, "rev-vdW-DF2": -0.82, "optB88-vdW": -1.14, "HSE06-D3(BJ)": -1.01, "ωB97M-V": -1.08, "spread": "0.32 eV (34%)"}, "vibrations": "estimated", "desorption": {"log10_prefactor_per_second_at_250_C": 18.2, "log10_rate_constant_per_second": {"r²SCAN+rVV10": [8.5, 10.4, 11.7], "rev-vdW-DF2": [9.8, 11.4, 12.5], "optB88-vdW": [6.0, 8.3, 9.9], "HSE06-D3(BJ)": [7.5, 9.6, 11.0], "ωB97M-V": [6.7, 9.0, 10.4], "spread": [3.8, 3.1, 2.6]}}}, "fastest_reaction_by_r²SCAN+rVV10_at_250_C": {"equation": "N–H* + Ru(EtCp)₂ → N–Ru(EtCp)* + EtCpH", "sort": "exchange of its EtCp with the face's N–H", "lengths_at_its_top_Å": {"N–H, parting": 1.36, "H–C, forming": 1.38, "Ru–N, forming": 2.18}, "reaction_energy_with_the_by_product_in_the_gas_eV": {"r²SCAN+rVV10": 1.99, "rev-vdW-DF2": 1.95, "optB88-vdW": 1.68, "HSE06-D3(BJ)": 1.91, "ωB97M-V": 1.99, "spread": "0.31 eV (16%)"}, "desorption_barrier_of_the_by_product_eV": {"r²SCAN+rVV10": 1.11, "rev-vdW-DF2": 1.05, "optB88-vdW": 1.22, "HSE06-D3(BJ)": 0.94, "ωB97M-V": 0.93, "spread": "0.29 eV (26%)"}, "vibrations": "estimated", "log10_prefactor_per_second_at_250_C": 12.5}}}, "comparison": {"about": "These are calculated steps on ideal slabs, and no forecast of whether or where a film grows, even where the methods agree. A rule that we built on such steps called 22 of 50 published cases of selective deposition rightly (44%), where always saying “no selectivity” gets 25. What follows comes from the same states as the rates above. The precursor's uptake is how often an empty site gains it for at least a second. Where the bound molecule stays that long, every collision is assumed to count, less any that a calculated saddle before that state turns back. Otherwise it's the collisions times the chance of its likeliest reaction that leaves its central atom there. It has a range where a product can fall back or carry that atom off, or where the whole molecule, if it ignored its neighbours, would fill most sites but leaves within a second, as the further step that uses that state up takes a second or no time. Where r²SCAN+rVV10 has a by-product leave within that second, its calculated exit is the further step, and gives no range. By our own criterion the inhibitor stays where a lone molecule takes the layer's form within 100 s at 100 Pa, and then can't return to the gas within a second. A form that loses an H to a metal, or an acidic one to a bare metallic nitride's N or a metal's adsorbed O (whose hop to the metal is assumed), stays instead unless it's over 0.2 eV uphill in free energy, with that H adsorbed or gone as H₂ at 0.1 Pa, and always where we lack the H's energy. The layer is then taken to be complete, unless heat removes one of its molecules, or takes one over the top of a scission on a metal (other than a β hydrogen's), within a second, which may only thin it, and the precursor then has no rate. Nor has it where a form that wouldn't last crosses such a top, or loses one of two fragments other than H, sooner than it returns to the gas. Otherwise, where no form stays the surface is taken to be clean, though a few molecules may still break there, and where only another form does, whose layer wasn't calculated, the precursor has no rate. A layer is full by our own cut-off on what a further molecule gains, and a missing molecule's site is as it was before the inhibitor came. Further bonds, cross-links and reactions of a molecule's leftover ligands are left out, and only a few sorts of loss were searched. A form that has given off a by-product is assumed not to return, though on a hydroxylated oxide it might, by taking a neighbouring OH's proton.", "the_inhibitor's_fate": {"TiN(100)": {"note": "These leave out a possible way of decomposing, which wasn't searched.", "r²SCAN+rVV10": ["stays", "doesn't stay", "doesn't stay but may leave fragments"], "rev-vdW-DF2": ["doesn't stay", "doesn't stay", "doesn't stay"], "optB88-vdW": ["stays", "doesn't stay", "doesn't stay but may leave fragments"]}, "Si₃N₄": {"r²SCAN+rVV10": ["stays", "stays", "stays"], "rev-vdW-DF2": ["stays", "stays", "stays"], "optB88-vdW": ["stays", "stays", "stays"], "HSE06-D3(BJ)": ["stays", "stays", "stays"], "ωB97M-V": ["stays", "stays", "stays"]}}, "log10_of_the_precursor's_uptake_on_TiN(100)_over_that_on_Si₃N₄": {"without the inhibitor": {"r²SCAN+rVV10": ["16.6 to 21.8", "13.5 to 17.7", "11.4 to 15.0"], "rev-vdW-DF2": ["14.8 to 18.7", "12.1 to 15.2", "10.2 to 12.9"], "optB88-vdW": ["14.2 to 17.1", "11.6 to 13.9", "9.8 to 11.8"], "spread": [4.7, 3.8, 3.2]}}, "at_250_C": {"the inhibitor": "By r²SCAN+rVV10, on TiN(100) the inhibitor doesn't stay, and on Si₃N₄ it stays. On Si₃N₄ each of its molecules keeps a reactive group on its Si, whose further reactions are left out. On Si₃N₄ no rate is given for the layer's loss by H₂.", "without the inhibitor": "By r²SCAN+rVV10, on TiN(100) the precursor is taken up by reacting (Ru(EtCp)₂ → C₁₄H₁₇Ru* + H*, by C–H scission, on the face's metal atoms), at about 10^-3 s⁻¹, or at about 10^1 s⁻¹ if the product of another path (Ru(EtCp)₂ → C₁₄H₁₇Ru* + H*, by C–H scission, with the H going to the face's N), which can fall back, is used up at once. On TiN(100) that holds only if the H that it loses doesn't return. On Si₃N₄ the precursor is taken up by reacting (N–H* + Ru(EtCp)₂ → N–Ru(EtCp)* + EtCpH), at under 10^-10 s⁻¹. On Si₃N₄ part of that reaction's way has no calculated top, so the rate may be too high. On Si₃N₄ that reaction may have an easier way than the one that is given, so the rate may be too low. Its calculated uptake is at least tenfold faster on TiN(100) by all 3 methods."}}, "run_times": {"about": "Measured hours of all the calculations that this pair draws on, most of which other records share. A card is a GPU.", "programs": ["dft", "dft", "PET-MAD-S 1.6.0", "simple-dftd3 1.7"], "r²SCAN+rVV10": {"core_hours": 1279.25, "card_hours": 0.33}, "rev-vdW-DF2": {"core_hours": 133.18}, "optB88-vdW": {"core_hours": 131.33}, "HSE06-D3(BJ)": {"core_hours": 33.53, "card_hours": 0.04}, "ωB97M-V": {"core_hours": 185.41, "card_hours": 0.07}, "searches, and other runs": {"core_hours": 554.94, "card_hours": 0.21}}}